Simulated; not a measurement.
{"formula": "Tl3F4", "space_group": "R-3m", "property": "orbital make-up of the electronic states", "method": {"name": "r²SCAN, with Löwdin's projections of the states", "program": "our DFT code", "known_error": "In our tests on 61 crystals, our DFT code and VASP agreed within 0.05 eV on a centre and 1 point on a share nine times in ten, but another choice of orbitals often changes a share by 10 to 60% of itself, and typically moves a centre by 0.1 eV, or by 0.3 for an early metal's d and 0.7 for a metal's p."}, "notes": ["Our DFT code projects the states on free atoms' orbitals, made orthogonal by Löwdin's method, and our own script averages over energy, so counts and shares are approximate.", "A shell's centre is the mean energy of the middle 80% of its filled states, over all its element's atoms, and its marks are the means around their 10% and 90% points. Its count includes its share of the bonds, so a formally empty shell has one too.", "What a shell has below the lowest energy that is counted, as in the 2s bands of N, O and F, is left out, so its count can be short.", "Energies are from the valence-band top, and states are counted down to −12 eV, or −17 for Tl 6s. A shell may have gaps between its marks, so its centre is a mean and needn't be a level. Weight in a distant band can pull a mark far out, and the centre too.", "The shares of the highest filled and the lowest empty state are means over any states that are degenerate with them. Those within 0.3 eV can differ, since a flatter band nearby can outweigh that state.", "The rest of the states lies in shells that aren't named, such as most elements' outer s, or in no orbital, as between the atoms.", "These states are calculated without spin–orbit coupling, which would split Tl 6p.", "The remaining notes are on the crystal's structure and ground state.", "The gap of a halide in r²SCAN is typically 25 to 35% too narrow, by our tests."], "values": {"filled_shells": {"Tl 6s": {"electrons_per_atom": 1.6, "centre_eV": -2.5, "lower_mark_eV": -4.9, "upper_mark_eV": -0.1}, "Tl 6p": {"electrons_per_atom": 0.5, "centre_eV": -2.84, "lower_mark_eV": -4.2, "upper_mark_eV": -0.8}, "F 2p": {"electrons_per_atom": 5.6, "centre_eV": -2.67, "lower_mark_eV": -4.4, "upper_mark_eV": -1.2}}, "shares_within_0.3_eV_of_the_valence_band_top_percent": {"Tl 6s": 48, "F 2p": 48, "Tl 6p": 3, "the rest": 1}, "shares_within_0.3_eV_of_the_conduction_band_bottom_percent": {"Tl 6s": 45, "F 2p": 29, "Tl 6p": 21, "the rest": 6}, "shares_of_the_highest_filled_state_percent": {"Tl 6s": 49, "F 2p": 45, "Tl 6p": 5, "the rest": 1}, "shares_of_the_lowest_empty_state_percent": {"Tl 6s": 39, "F 2p": 27, "Tl 6p": 27, "the rest": 7}}, "structure": {"cell": {"a": 7.746, "c": 18.89}, "sites": [["Tl", "3a", 0, 0, 0], ["Tl", "6c", 0, 0, 0.3747], ["Tl", "9d", 0.5, 0, 0.5], ["F", "6c", 0, 0, 0.2487], ["F", "18h", 0.1326, 0.8674, 0.0672]], "relaxed_in": "r²SCAN", "starting_structure": "a calculated one from the Alexandria database"}, "ground_state": {"method": "r²SCAN", "program": "our DFT code", "energy_above_hull_meV_per_atom": 57, "magnetic_order": "none"}, "run_times": {"this_property": ["Our DFT code, r²SCAN single point with density of states (14 atoms, 4×4×4 k-mesh, 9×9×9 k-mesh for the density of states): 14 s on 16 vCPUs (AMD EPYC)."]}}